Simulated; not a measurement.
{"formula": "TaV3Se8", "space_group": "P-6m2", "property": "orbital make-up of the electronic states", "method": {"name": "r²SCAN+rVV10, with Löwdin's projections of the states", "program": "our DFT code", "known_error": "In our tests on 61 crystals, our DFT code and VASP agreed within 0.05 eV on a centre and 1 point on a share nine times in ten, but another choice of orbitals often changes a share by 10 to 60% of itself, and typically moves a centre by 0.1 eV, or by 0.3 for an early metal's d and 0.7 for a metal's p."}, "notes": ["Our DFT code projects the states on free atoms' orbitals, made orthogonal by Löwdin's method, and our own script averages over energy, so counts and shares are approximate.", "The values leave out spin–orbit coupling.", "The remaining notes are on the crystal's structure and ground state.", "Without a U, r²SCAN+rVV10 can turn an insulating sulfide or selenide with moments into a metal, as r²SCAN did GaV₄S₈ in our tests, though most such metals had no gap in HSE06 either.", "r²SCAN+rVV10 can give a metal moments that are too large, or that the real one lacks, and can choose the wrong order."], "caution": "The crystal's structure or ground state is in some doubt; see the notes after the results.", "structure": {"cell": {"a": 3.374, "c": 25.527}, "sites": [["Ta", "1a", 0, 0, 0], ["V", "1d", "1/3", "2/3", 0.5], ["V", "2h", "1/3", "2/3", 0.2522], ["Se", "2g", 0, 0, 0.4384], ["Se", "2h", "1/3", "2/3", 0.0663], ["Se", "2i", "2/3", "1/3", 0.1905], ["Se", "2i", "2/3", "1/3", 0.3136]], "relaxed_in": "r²SCAN+rVV10", "starting_structure": "a calculated one, made by putting other elements into a structure from the Materials Project or the Crystallography Open Database and relaxing it with the learned potential PET-OMat"}, "values": {"filled_shells": null, "shares_at_the_fermi_level_percent": null}, "ground_state": {"method": "r²SCAN+rVV10", "program": "our DFT code", "energy_above_hull_meV_per_atom": 29, "magnetic_order": "ferrimagnetic", "kind_of_order_is_decided_in_this_method": false}, "notes_on_the_results": {"notes": ["A run for this analysis departs from the ground state's: a moment differs by 0.34 μB. So one of the two isn't converged, or they are in different states. For that reason its figures, which follow, don't count as the crystal's values. Filled states per atom, of the shells that this analysis covers, with their centre, and in brackets their mean energies around the 10% and the 90% mark: Ta 5d, 3.9 electrons at −2.86 eV (−8.76 to −0.23); V 3d, 3.8 electrons at −2.35 eV (−5.71 to −0.88); Se 4p, 4.4 electrons at −3.17 eV (−5.28 to −1.27). Energies are from the Fermi level, and states are counted down to −17 eV. A shell may have gaps between its marks, and a little weight in a distant band can pull either one far out.", "A run for this analysis departs from the ground state's: a moment differs by 0.34 μB. So one of the two isn't converged, or they are in different states. For that reason its figures, which follow, don't count as the crystal's values. States at the Fermi level, per eV and per atom of each element: Ta 5d 1.092, V 3d 0.072 and Se 4p 0.047. So the states there are 62% Ta 5d, 12% V 3d, 21% Se 4p and 5% in other orbitals. All the states, of both spins, per eV and atom: 0.148 at the Fermi level. Below it they average 0.237 over 0.3 eV and 0.555 over 1.5 eV, and above it 0.352 and 0.517. Within 1.5 eV of the Fermi level, and averaged over about 0.1 eV, that density is highest (1.31) at the lower end of that range. It is lowest (0.15) at the Fermi level.", "The remaining notes are on the crystal's structure and ground state.", "Another structure of this formula, one from Alexandria in space group R-3m, lies 12 meV per atom below the crystal.", "The magnetic order is undecided, since the lowest states are too close to rank with confidence."]}, "run_times": {"this_property": ["Our DFT code, r²SCAN+rVV10 single point with density of states, 2 runs (12 atoms, 1,452-point k-mesh for the density of states, spin-polarised): 2.5 min (432 k-points) and 2.6 min (972 k-points) on 16 vCPUs (AMD EPYC)."]}}